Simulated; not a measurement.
{"formula": "CaMg(AsO4)F", "space_group": "C2/c", "property": "point defect", "of": {"defect": "Li on Ca's site"}, "method": {"name": "r²SCAN supercell at one k-point, searched from several starting structures in PBEsol, corrected for its size, and set against HSE06's band edges", "program": "VASP 6.6.1, with our DFT code for the band edges and the permittivity, and pydefect 0.10.1 for the correction", "known_error": "Twenty-four acceptors' levels were 0.26 eV from measured ones on average, and mostly too deep; formation energies were 0.5 eV off for Schottky and Frenkel pairs, nearly all in halides, and a like calculation of neutral oxygen vacancies was 0.8 eV off."}, "notes": ["Charges from +3 to −1 were calculated, in a supercell of 80 atoms whose images lie 10.0 Å apart. There, at one mean-value k-point, away from Γ, VASP relaxed 15 defect structures with PBEsol, and then, with r²SCAN, the best at each charge that the defect held. A relaxation stops, often at its first step in the second functional, once it is predicted to gain under 4 meV more in the first or 8 meV in the second, and that gain is counted. One that runs out of steps may have up to 50 meV left. The size correction (after Kumagai and Oba) uses a static permittivity of 7.9 to 15.1 by axis.", "This Li has no valence electron left to give once the defect's charge is −1, so at +1 the further holes are on the host's atoms, some of which may have formed a new bond. Only the nearest neighbours are listed, so longer bonds may be left out.", "The remaining notes are on the crystal's structure and ground state.", "The gap in r²SCAN is typically 20 to 30% too narrow, by our tests."], "caution": "Some of these results are doubtful; see the notes after them.", "values": {"stable_charges": null, "transition_levels": null, "formation_energy_with_fermi_level_at_valence_band_top_eV": null, "formation_energy_with_fermi_level_in_mid_gap_eV": null}, "structure": {"cell": {"a": 6.698, "b": 8.944, "c": 7.066, "beta": 113.42}, "sites": [["Ca", "4e", 0, 0.3322, 0.25], ["Mg", "4a", 0, 0, 0], ["As", "4e", 0, 0.6787, 0.25], ["O", "8f", 0.1133, 0.2151, 0.6203], ["O", "8f", 0.179, 0.438, 0.9231], ["F", "4e", 0, 0.0818, 0.25]], "relaxed_in": "r²SCAN", "starting_structure": "a measured one from the Crystallography Open Database"}, "ground_state": {"method": "r²SCAN", "program": "our DFT code", "energy_above_hull_meV_per_atom": 0, "magnetic_order": "none"}, "notes_on_the_results": {"notes": ["The band edges are HSE06's, by our DFT code, 6.3 eV apart. Aligned by the mean electrostatic potential, HSE06's valence-band top lies 0.83 eV below r²SCAN's, and its conduction-band bottom 0.39 eV above r²SCAN's, whose gap is 5.10 eV with the supercell's settings. Unless it is said below, a deep level stays put while those edges move, so its depth changes by that edge's shift.", "The defect's levels aren't settled, since at a charge of +3 and +2 the whole cell rearranged. Started from the same rearrangement, the perfect supercell gains nothing that matters in PBEsol, so the rearrangement is the defect's own, and reaches too far for this cell.", "The study goes on without counting those runs of the defect, so none of the numbers below is settled. That leaves no calculated state at a charge of +3 and +2, though one there may be stable. It may lie far lower, so any formation energy below may be far too high, and any charge beyond those that were calculated is a guess. As the Fermi level rises through the gap, the defect's charge goes from +1 to −1. (+1/−1) lies 0.33 eV above the valence-band top and 5.99 eV below the conduction-band bottom. It takes more than one electron at once, but there the charge 0 lies 0.02 eV higher, so near that a negative U isn't shown. A missing state could only deepen the acceptor level.", "At a charge of −1, it has 1 F at 1.89 Å and 4 O at 2.35 to 2.66 Å, where Ca had 1 F at 2.24 Å and 6 O at 2.42 to 2.63 Å (of which 2 O are now 2.76 to 2.82 Å away), and lies 0.3 Å off the site. At a charge of +1, it has 2 F at 1.91 to 2.02 Å and 2 O at 2.12 to 2.55 Å, where Ca had 1 F at 2.24 Å and 6 O at 2.42 to 2.63 Å (of which 4 O are now 2.66 to 4.16 Å away), and lies 0.3 Å off the site, and one F atom has moved 3.9 Å towards the defect's site.", "Formation energy, not settled: 0.43 eV with the Fermi level in mid-gap (2.93 eV at the valence-band top and −2.72 eV at the conduction-band bottom), under the conditions of growth that favour the defect most, with chemical potentials, counted from the elements at 0 K, of −3.46 eV for Li and −7.00 eV for Ca, in equilibrium with O₂ gas at 1000 K and 1 bar, solid Mg₂(AsO₄)F (structure by analogy), solid MgF₂ from the Materials Project, solid CaAs₂O₆ from the Materials Project and solid Li₃AsO₄ from the Materials Project. Where the energy is below zero, the defect would form until it had moved the Fermi level.", "At a charge of 0 the defect can capture an electron from the conduction-band bottom, which frees 6.01 eV. Its luminescence isn't settled, since its levels aren't, so these numbers are only for information. The atoms then move, by 1.4 amu^½ Å in mass-weighted distance, and give 0.56 eV to phonons, so the emission peaks at 5.45 eV. Of that relaxation, 0.42 eV is the correction for the cell's size, mostly for the ions' polarisation beyond it. The motion and its forces are only those within the cell. By the forces that set off that motion, the phonons' mean energy is 62 meV, and so the Huang–Rhys factor is 9.1. That makes the band 0.44 eV wide at half its height in the cold, and 0.48 eV at 300 K. The two states' parabolas cross 13.2 eV up, which is the classical barrier to capture without light. Any error in HSE06's gap passes into these energies. This capture is at the level (0/−1), 0.31 eV above the valence-band top and 6.01 eV below the conduction-band bottom. That isn't among the levels above, since the state at a charge of 0 misses being stable by 0.02 eV where it comes nearest. In that state, with one unpaired electron and 41% of the atoms' spin on two O, it has 1 F at 1.87 Å and 4 O at 2.29 to 2.62 Å, where Ca had 1 F at 2.24 Å and 6 O at 2.42 to 2.63 Å (of which 2 O are now 2.70 to 2.83 Å away), and lies 0.3 Å off the site.", "At a charge of +3 and +2 at least one starting structure didn't settle, or rearranged the whole cell, and is left out. Not every starting structure settled in the search for a distortion that traps a hole at a charge of −1, so a lower state at a charge of 0 may have been missed. (+1/−1) lies inside r²SCAN's own valence band, and is in the gap only if it really stays put while that edge moves to HSE06's.", "These further numbers aren't settled. States at a charge of +3 and +2 aren't counted, since the whole cell rearranged. If they are counted, then by r²SCAN's own states, at +3, +2, +1, 0 and −1, (+3/+2) lies 0.38 eV above the valence-band top, and (+2/−1) lies 0.82 eV above the valence-band top. At a charge of 0 the search for a trapped hole found one that is bound by 2.03 eV, but without the hole that structure relaxes in PBEsol to 0.11 eV below the counted one at −1. The distortion that traps the hole costs 1.45 eV, so that its light would peak at 2.84 eV."]}, "run_times": {"this_property": ["Our DFT code, r²SCAN single point (16 atoms, 48 k-points): 9 s on 4 vCPUs (AMD EPYC).", "Our DFT code, HSE06 single point (16 atoms, 30 k-points): 32 s on 16 vCPUs (AMD EPYC).", "Our DFT code, r²SCAN single point with band energies (16 atoms, 120 k-points, bands at 4 k-points): 16 s on 4 vCPUs (AMD EPYC).", "Our DFT code, r²SCAN DFPT Γ-point phonons, permittivity and Born charges with their ground state (16 atoms, 48 k-points, further k-points of its own for the field's response): 23 s on 16 vCPUs (AMD EPYC).", "pydefect, finite-size charge corrections, 29 runs: 2 to 3 s each on 4 vCPUs, summing to 63 s.", "Its runs, timed or not, include those on the perfect crystal, and any on an element, but not those behind its hull of competing phases."]}}